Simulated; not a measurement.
{"formula": "Ti7Sn3O20", "space_group": "Cmmm", "property": "refractive index and optical absorption", "method": {"name": "r²SCAN by independent particles, moved to HSE06's gap, without excitons, local fields, phonons or spin–orbit coupling", "program": "dft", "known_error": "In our tests on 54 crystals with direct gaps over 1.2 eV, it missed the refractive index measured below the gap by 3% on average, while Abbe numbers were about a quarter too high, and absorption near the edge was often only half the measured."}, "notes": ["The onsets share the error of HSE06's gap. In our tests on 25 oxides of early transition metals to which it gave 2 to 4 eV, HSE06 missed the measured gap, mostly an edge of absorption, by 0.4 eV on average, and was usually too wide.", "The remaining notes are on the crystal's structure and ground state.", "The gap in r²SCAN is typically 20 to 30% too narrow, by our tests."], "structure": {"cell": {"a": 6.573, "b": 6.572, "c": 15.153}, "sites": [["Ti", "2a", 0, 0, 0], ["Ti", "4k", 0, 0, 0.4005], ["Ti", "4l", 0, 0.5, 0.0971], ["Ti", "4l", 0, 0.5, 0.2982], ["Sn", "2c", 0.5, 0, 0.5], ["Sn", "4k", 0, 0, 0.2], ["O", "4g", 0.3055, 0, 0], ["O", "4j", 0, 0.1879, 0.5], ["O", "8n", 0, 0.1994, 0.0951], ["O", "8n", 0, 0.2005, 0.3036], ["O", "8o", 0.2998, 0, 0.3956], ["O", "8o", 0.312, 0, 0.1984]], "relaxed_in": "r²SCAN", "starting_structure": "a calculated one from the Materials Project"}, "values": {"refractive_index_at_long_wavelengths": 2.28, "electronic_permittivity": 5.18, "refractive_index_at_589_nm": 2.37, "refractive_index_at_589_nm_by_polarisation": {"along a": 2.3, "along b": 2.33, "along c": 2.46}, "birefringence_at_long_wavelengths": 0.147, "birefringence_at_589_nm": 0.154, "abbe_number": 19, "onset_of_direct_absorption_at_1_per_μm_eV": 4.02, "onset_above_band_gap_eV": 0.72, "onset_of_direct_absorption_at_10_per_μm_eV": 4.44, "direct_absorption_at_589_nm_per_μm": 0, "efficiency_of_an_ideal_solar_cell_0.5_μm_thick_by_direct_absorption_percent": 0.2}, "ground_state": {"method": "r²SCAN", "program": "dft", "energy_above_hull_meV_per_atom": 37, "magnetic_order": "none"}, "notes_on_the_results": {"notes": ["Every transition is moved up by 1.19 eV, which makes the least direct gap 3.30 eV, as in HSE06. That is also its band gap.", "The transition across r²SCAN's least direct gap, at Γ, is forbidden or nearly so: its Kane energy 2|p|²/m is under 0.01 eV. The first transition at that point whose mean Kane energy is 1 eV or more lies 1.41 eV higher.", "Direct absorption that is under 1 per μm, but can still matter in a thick piece, begins at the least direct gap of 3.30 eV.", "Some polarisation reaches 1 per μm at 3.93 eV, and at 4.12 eV all of them do, a spread of 0.19 eV. By axis, it is first reached at 3.93 eV along a, 4.12 eV along b and 4.07 eV along c.", "Up to 10 eV, the mean ε₂, smoothed, has peaks of 8.5 at 5.7 eV and 7.4 at 8.6 eV."]}, "run_times": {"this_property": ["HSE06 single point with band energies (30 atoms, 36 k-points, bands at 4 k-points): 36 s on 16 vCPUs (AMD EPYC).", "r²SCAN single point with independent-particle optics, 2 runs (30 atoms, 50 k-points): 42 s (1 k-point for the optics, 76 empty bands) and 14 min (112 empty bands) on 4 vCPUs (AMD EPYC).", "Together these used 70 vCPU-minutes."]}}